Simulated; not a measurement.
{"formula": "NbFeSb", "space_group": "F-43m", "property": "relaxed structure and ground state", "method": {"name": "optB86b-vdW", "program": "VASP 6.6.1", "in_general": "The crystal is relaxed with density functional theory in VASP, a plane-wave PAW code, using optB86b-vdW, a nonlocal van der Waals functional, with spin. DFT starts from a learned potential's guess (PET-MAD or PET-OMat) where that lies near the starting structure, and from the starting structure too where the guess goes far. A few collinear magnetic orders are tried wherever a moment survives, and the relaxation keeps the starting symmetry unless such an order lowers it. All this is at 0 K, for perfectly ordered crystals, without zero-point energy, spin–orbit coupling or a Hubbard U. VASP gives the energies, forces and stresses, and our own optimiser moves the atoms and the cell, with the stress corrected for the finite cutoff."}, "values": {"volume_Å3_per_atom": 17.31, "density_g_per_cm3": 8.65, "band_gap_eV": 0.55, "least_direct_gap_eV": 1.22, "magnetic_order": "none"}, "structure": {"cell": {"a": 5.922}, "sites": [["Nb", "4a", 0, 0, 0], ["Fe", "4c", 0.25, 0.25, 0.25], ["Sb", "4b", 0.5, 0.5, 0.5]], "relaxed_in": "optB86b-vdW", "starting_structure": "a calculated one from the Materials Project", "before_relaxation": {"space_group": "F-43m", "cell": {"a": 5.941}, "sites": [["Nb", "4a", 0, 0, 0], ["Fe", "4c", 0.25, 0.25, 0.25], ["Sb", "4b", 0.5, 0.5, 0.5]]}}, "notes_on_the_results": {"notes": ["Relaxed NbFeSb: space group F-43m, 3 atoms in the primitive cell, 17.31 Å³ per atom, 8.65 g/cm³", "Neighbours: Nb has 4 Fe at 2.56 Å and 6 Sb at 2.96 Å. Fe has 4 Sb at 2.56 Å and 4 Nb at 2.56 Å. Sb has 4 Fe at 2.56 Å and 6 Nb at 2.96 Å.", "Elemental Fe couldn't be calculated in optB86b-vdW, so there is no formation energy.", "Magnetism: no moments survive from a start with parallel spins.", "Band gap (optB86b-vdW): 0.55 eV, indirect, from L to X. The least direct gap is 1.22 eV, at X."]}, "run_times": {"this_calculation": ["VASP, optB86b-vdW single point, 3 runs (3 atoms): from 23 s (7×7×7 k-mesh) to 29 s (8×8×8 k-mesh) on 16 vCPUs (AMD EPYC), summing to 79 s.", "The learned potential PET-OMat, finite-difference Hessian to precondition DFT's relaxation (3 atoms): 8 s on 4 vCPUs (AMD EPYC).", "VASP, optB86b-vdW relaxation (3 atoms, 6×6×6 k-mesh, 2 steps): 47 s on 16 vCPUs (AMD EPYC).", "VASP, optB86b-vdW single point with band energies (3 atoms, 7×7×7 k-mesh, bands at 118 k-points): 48 s on 16 vCPUs (AMD EPYC).", "Together these used 47 vCPU-minutes."]}}